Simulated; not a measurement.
{"formula": "MnNiCu2", "space_group": "I4/mmm", "property": "relaxed structure and formation energy", "method": {"name": "r²SCAN", "program": "dft", "known_error": "On magnetic metals in our tests, it missed measured formation enthalpies by 0.08 eV per atom and volumes by 2% on average. Its competing phases and elements may have used any of our builds. Put on one zero, their energies agreed within 0.13 meV per atom in nine of ten, but about one magnetic run in fifty ended in another state."}, "notes": ["A learned potential took the relaxation's first steps, and DFT finished it. No distortion of lower symmetry was looked for, except any that an order of spins or orbitals brings, so the crystal may be unstable against one.", "The hull is built from a list of measured and predicted phases of these elements, in the same method. Most of those were relaxed by a learned potential and then loosely by DFT, which in a few left the potential's cell as it was.", "In our tests the cohesive energies of 22 transition metals missed by 0.4 eV per atom on average, and a compound carries its elements' errors in proportion.", "The states at the Fermi level are averaged over about 0.1 eV.", "The formation energy is relative to antiferromagnetic δ-Mn (lower in r²SCAN than its usual form), ferromagnetic fcc Ni and fcc Cu.", "Our list of phases has no other structure of this formula, so none was compared.", "r²SCAN can give a metal moments that are too large, or that the real one lacks, and can choose the wrong order."], "structure": {"cell": {"a": 3.545, "c": 7.512}, "sites": [["Mn", "2a", 0, 0, 0], ["Ni", "2b", 0, 0, 0.5], ["Cu", "4d", 0, 0.5, 0.25]], "relaxed_in": "r²SCAN", "before_relaxation": {"source": "a calculated one from the Alexandria database", "space_group": "I4/mmm", "cell": {"a": 3.567, "c": 7.58}, "sites": [["Mn", "2a", 0, 0, 0], ["Ni", "2b", 0, 0, 0.5], ["Cu", "4d", 0, 0.5, 0.25]]}}, "values": {"formation_energy_eV_per_atom": -0.082, "energy_above_hull_meV_per_atom": 64, "cohesive_energy_eV_per_atom": 4.0, "band_gap_eV": 0.0, "states_at_fermi_level_per_eV_per_atom": 0.38, "unenhanced_sommerfeld_coefficient_mJ_per_K2_per_mol_of_atoms": 0.89, "density_g_per_cm3": 8.47, "volume_Å3_per_atom": 11.8, "magnetic_order": "ferromagnetic", "kind_of_order_is_decided_in_this_method": true, "net_moment_μB_per_formula_unit": 4.39, "dimensions_of_bonding": 3, "is_polar": false, "nearest_neighbours_Å": {"Cu–Cu": 2.51, "Mn–Ni": 2.51}, "neighbours": {"Mn": "4 Ni at 2.51 Å and 8 Cu at 2.58 Å [cuboctahedron]", "Ni": "4 Mn at 2.51 Å and 8 Cu at 2.58 Å [cuboctahedron]", "Cu": "4 Cu at 2.51 Å, 4 Mn at 2.58 Å and 4 Ni at 2.58 Å [cuboctahedron]"}, "shortest_distances_of_other_pairs_Å": {"Mn–Mn": 3.54, "Ni–Ni": 3.54}, "lowest_mixture_of_other_formulas": [{"formula": "MnNi", "space_group": "Pm-3m", "share_of_atoms": 0.5, "formation_energy_eV_per_atom": -0.292, "structure_is_from": "the Materials Project"}, {"formula": "Cu", "share_of_atoms": 0.5}], "energy_above_that_mixture_meV_per_atom": 64}, "run_times": {"relaxation_and_ground_state": ["The learned potential PET-OMat, first guess at the structure, which DFT may not use (4 atoms): 6 s on 4 vCPUs (AMD EPYC).", "r²SCAN single point, 8 runs (spin-polarised): from 6 s (4 atoms, 200 k-points) to 34 s (8 atoms, 968 k-points) on 4 vCPUs, summing to 2.1 min.", "r²SCAN single point, 3 runs (spin-polarised, light settings): from 11 s (8 atoms, 512 k-points) to 30 s (16 atoms, 256 k-points) on 16 vCPUs (Intel Xeon), summing to 55 s.", "r²SCAN relaxation (4 atoms, 864 k-points, spin-polarised, 4 steps): 24 s on 4 vCPUs (Intel Xeon).", "r²SCAN relaxation, 3 runs (spin-polarised): from 18 s (8 atoms, 384 k-points, 6 steps) to 24 s (4 atoms, 4,500 k-points, 7 steps) on 16 vCPUs (Intel Xeon), summing to 62 s.", "r²SCAN single point with band energies (4 atoms, 4,500 k-points, bands at 392 k-points, spin-polarised): 14 s on 16 vCPUs (Intel Xeon).", "Together these used 45 vCPU-minutes."]}}